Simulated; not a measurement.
{"material": "amorphous Al₄₆Ba₂₀Mg₁₉Si₁₅ oxynitride with 16% N", "nominal_atomic_percent": {"Al": 20.2, "Ba": 8.78, "Mg": 8.34, "N": 8.98, "O": 47.12, "Si": 6.59}, "how_its_cells_were_made": "The learned potential PET-MAD-S 1.6 cooled 6 melts of about 101 atoms (starting temperature 3300 to 4200 K) at 72 to 91 K/ps, with its pressure corrected to DFT's, to 45% of their starting temperature, and then to 300 K in a few ps. VASP, in r²SCAN+rVV10 without spin, then relaxed each glass's atoms and volume at 0 K. Springs kept the hot anions from pairing. So fast a quench leaves more disorder than a real glass has, and the composition may really crystallise or unmix.", "cell": "Number 3 of 6. One cell's values scatter about the glass's.", "atoms_in_the_cell": {"Al": 19, "Ba": 9, "Mg": 8, "N": 9, "O": 46, "Si": 7}, "structure": {"method": "A learned potential's quench, last relaxed in r²SCAN+rVV10 by our DFT code.", "cubic_cell_side_angstrom": 10.974, "positions_angstrom": {"Al": [[6.87, 2.35, 1.7], [3.05, 6.16, 6.56], [8.34, 5.9, 5.87], [6.89, 9.85, 3.3], [8.43, 1.59, 7.74], [8.29, 1.32, 4.58], [7.31, 5.92, 8.65], [5.87, 7.78, 7.04], [8.38, 3.42, 10.23], [6.55, 3.02, 5.16], [10.55, 10.32, 7.09], [8.21, 7.45, 3.14], [6.06, 9.78, 8.7], [0.22, 2.81, 9.34], [5.89, 1.74, 9.66], [10.96, 2.11, 6.01], [4.44, 4.58, 8.99], [5.92, 0.37, 6.5], [9.97, 4.34, 7.86]], "Ba": [[0.46, 7.11, 4.66], [0.13, 10.4, 3.71], [1.38, 10.24, 10.83], [3.17, 2.25, 7.0], [10.78, 7.12, 8.56], [1.56, 5.39, 0.42], [2.76, 9.51, 7.07], [9.35, 4.26, 2.69], [4.56, 7.41, 3.24]], "Mg": [[9.27, 9.85, 9.47], [4.58, 0.6, 1.63], [8.17, 9.13, 5.84], [6.26, 5.46, 0.91], [5.43, 4.94, 6.42], [7.28, 8.19, 0.4], [1.87, 2.02, 2.37], [7.74, 0.01, 0.4]], "N": [[7.56, 7.03, 7.16], [2.82, 3.1, 0.94], [7.59, 2.13, 9.24], [4.39, 2.85, 9.57], [10.13, 2.53, 7.64], [5.0, 8.28, 8.64], [10.1, 2.9, 10.82], [7.29, 1.58, 6.16], [2.8, 9.2, 4.48]], "O": [[9.35, 8.22, 10.75], [9.91, 5.47, 6.57], [4.93, 3.27, 5.61], [0.83, 4.71, 3.21], [8.97, 10.83, 7.67], [2.97, 0.58, 3.07], [0.85, 7.99, 0.83], [3.48, 0.64, 0.01], [7.23, 4.59, 5.54], [6.38, 9.58, 6.8], [10.16, 9.07, 5.92], [0.26, 1.19, 1.74], [4.57, 5.08, 1.93], [0.45, 4.53, 8.89], [8.68, 4.86, 9.07], [8.13, 10.62, 4.29], [4.42, 0.26, 5.54], [1.75, 1.98, 9.57], [1.28, 3.19, 5.41], [2.59, 5.52, 4.97], [7.29, 2.47, 3.6], [9.74, 8.2, 2.5], [5.43, 0.44, 8.31], [5.16, 2.5, 2.25], [3.49, 4.79, 7.53], [6.16, 1.15, 0.44], [5.99, 4.87, 8.28], [9.76, 0.11, 10.86], [5.17, 10.33, 3.21], [0.71, 0.5, 6.33], [7.06, 8.33, 4.2], [8.54, 1.54, 1.61], [3.03, 3.38, 3.46], [0.22, 9.64, 8.58], [7.38, 9.63, 1.7], [4.7, 6.82, 6.12], [7.33, 3.81, 0.71], [6.6, 6.63, 10.15], [7.26, 6.73, 1.91], [1.83, 7.24, 7.04], [4.05, 5.97, 10.02], [7.31, 9.73, 9.86], [10.14, 6.0, 1.0], [4.96, 8.06, 0.49], [8.93, 6.38, 4.3], [9.93, 1.85, 4.63]], "Si": [[3.14, 2.18, 10.52], [9.96, 1.49, 0.75], [3.74, 10.53, 4.13], [1.9, 4.22, 4.3], [5.01, 7.32, 10.05], [3.98, 3.59, 2.09], [10.24, 7.61, 1.01]]}}, "density": {"method": "The volume that VASP's r²SCAN+rVV10 gave after the learned potential's quench.", "known_error": "It was 4% from the measured density (root mean square) in 45 oxide glasses and dense films.", "g_per_cm3": 3.77}, "thermal_conductivity": {"method": "Calculated by the harmonic theory of Allen and Feldman, in r²SCAN+rVV10 without spin, by our plane-wave PAW DFT code. That relaxed the cell's atoms again at its volume, to 0.003 eV/Å, and found its force constants by perturbation theory, at 500 eV and Γ. They were interpolated to 4×4×4 wavevectors, with the long-ranged forces of the Born charges. A mode's diffusivity sums its couplings to the others by the heat flux, and we gave that sum's delta function a Gaussian's standard deviation of 1.3 meV, which is four spacings of the lower half of the modes. The modes have Bose–Einstein statistics, and the structure is frozen at every temperature. Anharmonicity, the long free paths of sound waves, any electrons' heat and a film's interfaces are left out.", "known_error": "It usually reads low, and it failed its check on films. For about 55 bulk oxide glasses at room temperature, it gave a median 0.8 of the measured value, and 0.65 to 1.1 for eight in ten. About a quarter of those were measured as diffusivities, which we multiplied by our own heat capacities. For 19 oxide and nitride films the median was 0.8 too, but that range was 0.5 to 1.6, and it predicted the changes between one laboratory's films no better than assuming none. In–Zn and In–Ga–Zn oxides read 0.45 to 0.75, and no oxide of Hf or Zr could be checked. Other temperatures are nearly unchecked, and the cold values can be much lower still, as Si₃N₄'s was at 100 K.", "at_300_k_w_per_m_k": 0.782, "along_x_y_and_z_at_300_k_w_per_m_k": [0.732, 0.8, 0.813], "by_temperature_w_per_m_k": {"100 K": 0.348, "150 K": 0.514, "200 K": 0.634, "250 K": 0.72, "300 K": 0.782, "400 K": 0.862, "500 K": 0.908, "600 K": 0.937}}, "dielectric_response": {"method": "Perturbation theory in r²SCAN+rVV10 by our DFT code, on a shifted 2×2×2 mesh, with the ions' part from the harmonic modes at Γ. One soft mode can dominate that part in a cell.", "known_error": "These weren't themselves checked against measurements. In 356 oxide cells both constants were a median 2% above those of a method in VASP, whose static constant erred by about 25% against measured oxides. That one was 1.6 to 1.8 times too high for five of nine films with much La or Zr, and only 0.4 to 0.6 of the four highest measured constants, those of Nb₂O₅, SrTa₂O₆, LaLuO₃ and a bismuth borate.", "electronic_dielectric_constant": 3.1, "static_dielectric_constant": 10.2, "mean_born_charges_e": {"Al": 2.54, "Ba": 2.63, "Mg": 2.03, "N": -2.21, "O": -1.94, "Si": 2.97}}, "run_times": ["r²SCAN+rVV10 relaxation, perturbation theory with a field and Allen–Feldman sums in our DFT code (98 atoms): 431 s on 16 vCPUs (AMD EPYC)."]}